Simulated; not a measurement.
{"formula": "MgHf2CoIr2Al2", "space_group": "P-4m2", "property": "altermagnetism and spin splitting", "method": {"name": "r²SCAN", "program": "dft", "known_error": "Its classing of a given order agreed with a second analysis for all 137 antiferromagnets in our tests, so it is as sure as the calculated order and structure."}, "notes": ["In the calculated order, spins are opposed in all of the Co–Co pairs at 4.44 Å and in none at 6.28 Å. The real crystal's pattern can be another.", "The values leave out spin–orbit coupling.", "The remaining notes are on the crystal's structure and ground state.", "r²SCAN puts the magnetic metals Cr, Fe and Co too low in energy beside many of their compounds, so one that has been made can seem unstable, most of all where that element is among its competing phases.", "r²SCAN can give a metal moments that are too large, or that the real one lacks, and can choose the wrong order."], "values": {"is_altermagnet": false, "largest_spin_moment_within_a_sphere_μB": 1.58}, "structure": {"cell": {"a": 4.441, "c": 6.351}, "sites": [["Mg", "1a", 0, 0, 0], ["Hf", "2g", 0, 0.5, 0.2607], ["Co", "1c", 0.5, 0.5, 0.5], ["Ir", "1b", 0.5, 0.5, 0], ["Ir", "1d", 0, 0, 0.5], ["Al", "2g", 0, 0.5, 0.7402]], "relaxed_in": "r²SCAN", "starting_structure": "a calculated one from the Open Quantum Materials Database"}, "ground_state": {"method": "r²SCAN", "program": "dft", "energy_above_hull_meV_per_atom": 59, "magnetic_order": "antiferromagnetic"}, "notes_on_the_results": {"notes": ["It isn't an altermagnet, since a translation takes one spin's atoms to the other's, which makes the two spins' bands the same at every k-point. None of the orders that were searched is one."]}}